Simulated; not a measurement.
{"formula": "Ce3NbO7", "space_group": "Cmcm", "property": "effective masses", "method": {"name": "r²SCAN+U without spin–orbit coupling or phonons, as the bare bands' conductivity masses, averaged over each edge's carriers at 300 K", "program": "The DFT code and BoltzTraP2 26.3.1"}, "notes": ["A carrier's mass is the harmonic mean over directions.", "The distance to the next band is the least at one k-point, among the states within 0.1 eV of the edge.", "The moments are held in their order, which a real crystal may have lost at 300 K. Another order, even of nearly the same energy, can halve or double a heavy mass.", "Values are capped at 50 mₑ. A heavier mass is only rough, and the interpolation's noise can make it far too light.", "These masses can depend strongly on the U, and with the same U two codes differed by a quarter in one of our tests. Real carriers in such a crystal may hop as small polarons, which are left out.", "Coordinates of k are in the reciprocal axes of the conventional cell.", "The remaining notes are on the crystal's structure and ground state.", "In our tests on UO₂, CeO₂ and CeF₃, the gap in r²SCAN+U was about 1 to 3 eV too narrow (against the measured gaps in Chen and Kaltsoyannis, J. Phys. Chem. C 126, 11426, 2022; Lukens et al., Chemical Science, 2023; and Itoh et al., Journal of Luminescence, 2009).", "r²SCAN+U can choose the wrong magnetic order, or give one to a crystal that really has none."], "caution": "Some of these results are doubtful; see the notes after them.", "values": {"electron_mass_mₑ": 1.4, "electron_masses_by_direction_mₑ": {"along c": 0.73, "along b": 2.1, "along a": 3.8}, "electron_density_of_states_mass_mₑ": 4.3, "effective_density_of_conduction_states_at_300_K_per_cm3": 2.2e+20, "conduction_bottom_at": "zone-boundary point k = (0.5, 0.5, 0)", "distance_to_the_next_conduction_band_of_its_spin_eV": 0.0, "hole_mass_mₑ": "over 50", "hole_masses_by_direction_mₑ": {"along b": "over 50", "along a": "over 50", "along c": "over 50"}, "hole_density_of_states_mass_mₑ": 33, "effective_density_of_valence_states_at_300_K_per_cm3": 4.8e+21, "valence_top_at": "Γ", "distance_to_the_next_valence_band_of_its_spin_eV": 0.0}, "structure": {"cell": {"a": 7.67, "b": 10.953, "c": 7.756}, "sites": [["Ce", "4a", 0, 0, 0], ["Ce", "8g", 0.2347, 0.266, 0.25], ["Nb", "4b", 0, 0.5, 0], ["O", "4c", 0, 0.1348, 0.25], ["O", "4c", 0, 0.4469, 0.25], ["O", "4c", 0, 0.8719, 0.25], ["O", "16h", 0.1904, 0.3781, 0.5281]], "relaxed_in": "r²SCAN+U (U = 1 eV on Ce)", "starting_structure": "a calculated one from the Alexandria database"}, "ground_state": {"method": "r²SCAN+U", "program": "dft", "energy_above_hull_meV_per_atom": 0, "magnetic_order": "antiferromagnetic", "kind_of_order_is_decided_in_this_method": false}, "notes_on_the_results": {"notes": ["The conduction band comes within 0.02 eV of its bottom at Γ too.", "Holes, whose edge lies at Γ: 72 mₑ along b, 120 along a and 140 along c, with a harmonic mean of 100. Their density-of-states mass, with all bands and valleys, is 33.2 mₑ. At the edge's own wavevector, the next band of its spin lies 0.01 eV lower. Among the states within 0.1 eV of the edge, that vertical distance falls to zero.", "The gap of these bands, 0.57 eV, is well under HSE06's, 2.06, so their edges may be other states than the real ones, or have other shapes.", "The conduction band may be cerium's 4f, which r²SCAN misplaces.", "The remaining notes are on the crystal's structure and ground state.", "The magnetic order is undecided, since the lowest states are too close to rank with confidence."], "on_the_method": {"known_error": "We have no test on magnets or on bands as narrow as its holes', whose masses depend strongly on the functional and the U, and whose real carriers often hop as small polarons."}}, "run_times": {"this_property": ["r²SCAN+U single point with band energies, 6 runs (22 atoms, 128 k-points, spin-polarised): from 1.8 min (bands at 1 k-point) to 17 min (bands at 320 k-points) on 16 vCPUs, summing to 52 min.", "BoltzTraP2, band interpolation and Boltzmann transport (22 atoms, 10 bands, 572 irreducible k-points): 8 s on 4 vCPUs (Intel Xeon).", "Together these used 14 vCPU-hours."]}}